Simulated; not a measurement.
{"film": "amorphous LaAlO₃", "gas": "Kr", "method": "Plane-wave PAW DFT in VASP 6.6.1, at Γ, in fixed periodic cells with one neutral molecule or atom of the gas. The learned potential PET-MAD-S 1.6, with D3, proposed the sites and paths, and chose the optimiser's steps. Any structure here was then relaxed on r²SCAN+rVV10's own forces, with a cutoff of 400 eV and VASP's standard PAW datasets for most non-metals. Those settings also gave the vibrations, and leave multiple bonds such as N₂'s about 1% too long. Energies are single points at those structures, with more accurate datasets and a cutoff of 600 eV, in r²SCAN+rVV10, rev-vdW-DF2, PBE0-D3(BJ) and r²SCAN. The last lacks long-range dispersion, and any of them may prefer another site or path than the first's. Spin is assumed to be absent. Energies have no zero-point or thermal term, unless they say so.", "cells": "The film is modelled by 6 periodic cells, with no surface, which were chosen from 8 for a low energy and a wide gap. First the learned potential PET-MAD-S 1.6 quenched them from the melt at a median of about 60 K/ps, with springs to keep hot anions from pairing. r²SCAN, in an earlier build of our DFT code, then aged each by keeping whichever of over 100 local disturbances lowered it, and r²SCAN+rVV10 relaxed it to zero stress. This case tried 5 of them, with their atoms relaxed again in VASP.", "check_against_measurements": "This case has no verdict of its own. r²SCAN+rVV10's medians, with zero-point energy, were compared with measurements by marks that were set beforehand. Plain, melt-quenched amorphous SiO₂ passes, against silica glass. For He, Ne, H₂, O₂, Ar and N₂ the barriers to diffusion are off by 0.11 eV (14%) on average, and the permeabilities, at 200 to 1,000 °C, by a factor of 5. With Kr too, the permeabilities' activation energies are off by 0.16 eV (19%). Ar's barriers are too high, and O₂'s and N₂'s too low. SiO₂ of ordinary density that was built by bond switching is too open: its permeabilities are about 30 times too high, and their activation energies just miss their mark of 25%. A looser set of four barriers to diffusion, whose real films may differ from these cells, is off by 44%, and misses its mark of 35%. He's in amorphous ZrSiO₄ is within 1%, and water's is too low by under 10% in SiO₂ and by about a quarter in porous SiCOH, but H₂'s in hydrogenated carbon is six times too high. Against membranes that probably have pores or defects, with no mark, the activation energies of He and H₂ in SiC:H are six to eight times too high, and in the most methylated SiCOH, He's is about 20% too high and CO₂'s a third of the measured one. So a deposited film may pass a gas far more easily than these cells do.", "known_errors": "These are of the barrier to permeation in r²SCAN+rVV10, with percentages of the values' mean size. A case's cells scatter by 0.42 eV (37%) on average, as a standard deviation, so a median of five is itself rough. In cells of 22 films, nearly all of light elements, eight k-points or single points in a second code (our DFT code) each moved it by under 0.01 eV (under 1%) on average. Relaxing at the final settings moved it by 0.02 eV (1%), mostly through one cell that fell by a fifth. In the learned potential, eight copies of the cell with one molecule lowered it by 0.04 eV (3%) on average, and by up to 0.12 eV, in the 20 that converged. A harder search from another seed gave the same value, to 0.03 eV, in 24 of 28 cells, a lower one in two, a higher one in one, and no path in one. ", "film_alone": {"atoms_in_a_cell": {"Al": 21, "La": 21, "O": 63}, "density_g_per_cm3": 4.96, "median_gap_at_Γ_eV": {"r²SCAN+rVV10": 4.14, "rev-vdW-DF2": 3.63, "PBE0-D3(BJ)": 6.0, "r²SCAN": 4.22}}, "definitions": "A cell's path is the lowest that was found on which the gas can go on without end, in any one direction, through the periodic film. A window is a narrow place between two voids, and a top is a maximum of the energy along a path. The barrier to permeation is the highest top's energy minus the free gas's, and is negative where the whole path lies below that. The barrier to diffusion is that top's energy minus the cell's lowest site's, for a gas that has come to equilibrium among the sites. The gas has to stay whole, with no new covalent bond, though it may bind to a metal's ion, and H₂O, NH₃, HF and H₂ to any cation. Nothing here includes pinholes, cracks, grain boundaries, pores wider than a cell or transport after a reaction, any of which can carry far more in a real film. The potential searched the windows, dropping any hop in which the gas reacts, and it alone shows that a path joins up. DFT converged those of its tops that could be the highest, and their rivals, and then relaxed to both sides of the highest. A ring is a loop of the film's bonds at that top. The gas is followed in straight lines from the top to the minima on both sides, and may cross the smallest ring well before or after the top, which counts only if that ring is still whole. A larger ring is also named if one was found around the gas at the top. A top's lowest vibration is taken for the one along the path, and is left out. The gas's vibrations are harmonic, with the film held. One whose force constant is negative or under 0.05 eV/Å² is listed as soft, and is raised to that wherever it's used. The film's strain energy is that of its atoms as they stand, with the gas taken away, minus the relaxed film's. Two of the film's atoms count as bonded up to 0.33 Å beyond their covalent radii's sum, but not a metal to a metal, Si or Ge, nor two cations that only share an edge. A bond is listed as broken or made only if their distance also changes by more than 0.5 Å.", "cells_with_a_value": 5, "doubts": ["Some of these results are doubtful; see the notes after them."], "median_barrier_to_permeation_eV": {"r²SCAN+rVV10": 4.43, "rev-vdW-DF2": 4.27, "PBE0-D3(BJ)": 4.39, "r²SCAN": 4.83}, "methods_with_dispersion_agree_on_that": {"on_the_sign": true, "spread_eV": 0.16, "as_a_percent_of_r²SCAN+rVV10's": 4}, "median_barrier_to_diffusion_eV": {"r²SCAN+rVV10": 2.97, "rev-vdW-DF2": 2.82, "PBE0-D3(BJ)": 2.96, "r²SCAN": 2.97}, "r²SCAN+rVV10's_medians_with_the_gas's_zero-point_energy_eV": {"permeation": 4.46, "diffusion": 2.98}, "rough_permeability": {"about": "By transition-state theory at each cell's highest top alone: (kT/h) × (q_top/q_gas) × exp(−E/kT) × L²/(3V) ÷ RT. E is the barrier to permeation with no zero-point energy, L the path's repeat and V the cell's volume. q_top is the partition function of the gas's vibrations there, less the lowest, and q_gas the free ideal gas's in a unit volume, both from the bottoms of their wells. Every method takes r²SCAN+rVV10's vibrations. For a dilute gas, the flux through a film is this times the difference in pressure, divided by the thickness. It leaves out other paths and tops, tunnelling, the film's own motion and any change in the film on heating. It's therefore uncertain by a power of ten at best, and by many where the barrier is high, the film is cold or the cells differ.", "median_log10_of_mol_per_m_s_Pa": {"25 °C": {"r²SCAN+rVV10": -90.0, "rev-vdW-DF2": -87.2, "PBE0-D3(BJ)": -89.3, "r²SCAN": -96.7}, "200 °C": {"r²SCAN+rVV10": -62.1, "rev-vdW-DF2": -60.4, "PBE0-D3(BJ)": -61.7, "r²SCAN": -66.4}, "400 °C": {"r²SCAN+rVV10": -48.0, "rev-vdW-DF2": -46.8, "PBE0-D3(BJ)": -47.8, "r²SCAN": -51.0}}, "r²SCAN+rVV10's_in_each_cell": {"25 °C": [-92.5, -70.7, -90.0, -68.6, -95.3], "200 °C": [-63.7, -49.9, -62.1, -48.6, -65.3], "400 °C": [-49.2, -39.4, -48.0, -38.5, -50.1]}}, "by_cell": {"cell 1": {"search": "The potential tried 70 windows and relaxed 178 hops among 69 sites, in 75,344 force calls. The path repeats after 11.4 Å. DFT was run at 4 of its 13 tops, and at 9 of rival paths. It found a dip beside the highest, and so searched on beyond that.", "highest_top": {"energy_above_the_free_gas_eV": {"r²SCAN+rVV10": 4.57, "rev-vdW-DF2": 4.49, "PBE0-D3(BJ)": 4.51, "r²SCAN": 4.95}, "r²SCAN+rVV10": {"it_is": "a converged saddle", "zero-point_energy_above_the_free_gas's_eV": 0.03, "gas's_wavenumbers_per_cm": [220, 240], "nearest_contacts_Å": "Kr···O 2.54, Kr···O 2.66, Kr···O 2.70, Kr···Al 2.70, Kr···Al 2.73, Kr···La 2.73", "gas's_Bader_charge": -0.02, "from_its_centre_to_the_untouched_film's_nearest_atom_Å": 2.11, "film's_largest_move_Å": "O 0.71", "film's_strain_energy_eV": 1.73, "film's_bonds_changed": {"broken": {"La–O": 1}, "made": {"La–O": 1}}, "film's_atoms_within_4_Å_of_that_centre": "O -0.25 0.63 2.45; O -1.93 -1.68 0.72; O 0.52 2.64 0.15; Al 0.91 1.89 1.71; Al -1.74 -0.49 2.05; La -0.73 -1.96 -1.76; La 1.69 1.53 -1.60; O 0.32 -0.15 -2.81; O 2.78 -0.83 -0.98; O 0.81 -2.97 -0.13; Al 2.33 -2.08 0.20; O 2.60 1.54 1.45; O 2.53 -1.43 1.80; O -3.20 1.85 -0.31; La 0.98 -1.32 3.46; O -0.20 2.52 -2.94; O -3.33 0.22 2.02; O -2.81 -1.08 -2.53"}}, "barrier_to_diffusion_eV": {"r²SCAN+rVV10": 2.97, "rev-vdW-DF2": 2.82, "PBE0-D3(BJ)": 2.96, "r²SCAN": 2.97}, "the_step_across_that_top_in_r²SCAN+rVV10": {"gas's_move_Å": 2.9, "film's_largest_move_Å": 0.9, "smallest_ring_found_that_the_gas_passes_through": "Al₂La₂O₄", "top_above_the_minima_on_its_two_sides,_at_the_relaxations'_settings_eV": [2.52, 0.34]}}, "cell 2": {"search": "The potential tried 72 windows and relaxed 117 hops among 66 sites, in 56,182 force calls. The path repeats after 11.4 Å. DFT was run at 8 of its 13 tops, and at 1 of rival paths.", "highest_top": {"energy_above_the_free_gas_eV": {"r²SCAN+rVV10": 3.3, "rev-vdW-DF2": 3.45, "PBE0-D3(BJ)": 3.08, "r²SCAN": 3.64}, "r²SCAN+rVV10": {"it_is": "a structure that was relaxed across the path, where the energy was still rising", "zero-point_energy_above_the_free_gas's_eV": 0.02, "gas's_wavenumbers_per_cm": [130, 200], "nearest_contacts_Å": "Kr···O 2.56, Kr···O 2.88, Kr···La 2.90, Kr···Al 2.94, Kr···O 2.94, Kr···O 3.00", "gas's_Bader_charge": -0.02, "from_its_centre_to_the_untouched_film's_nearest_atom_Å": 1.81, "film's_largest_move_Å": "O 2.07", "film's_strain_energy_eV": 1.99, "part_of_that_which_stays_once_the_film_is_relaxed_without_the_gas_eV": 0.15, "film's_bonds_changed": {"broken": {"La–O": 5}, "made": {"La–O": 4}}, "film's_atoms_within_4_Å_of_that_centre": "O 0.05 -1.87 1.75; O 0.31 -0.62 -2.79; La 1.06 1.80 -2.01; Al -2.39 1.72 -0.02; O -2.91 0.08 -0.47; O -1.91 1.61 1.64; O 2.74 -0.82 0.96; Al 1.66 -2.26 1.15; O 2.12 2.09 0.58; O -1.18 2.63 -0.98; Al 2.60 0.80 1.67; Al -1.32 -2.80 1.23; La -2.14 -1.35 -2.21; O 1.50 0.77 3.08; La -0.87 -0.28 3.42; O -1.79 -3.03 -0.48; O -2.62 -1.75 1.83; O 1.46 -3.42 -0.16; La 0.15 2.98 2.49; Al -3.74 -0.78 0.86"}}, "barrier_to_diffusion_eV": {"r²SCAN+rVV10": 2.27, "rev-vdW-DF2": 2.27, "PBE0-D3(BJ)": 2.13, "r²SCAN": 2.24}}, "cell 3": {"search": "The potential tried 70 windows and relaxed 174 hops among 84 sites, in 74,218 force calls. The path repeats after 11.4 Å. DFT was run at 1 of its 11 tops, and at 5 of rival paths.", "highest_top": {"energy_above_the_free_gas_eV": {"r²SCAN+rVV10": 4.43, "rev-vdW-DF2": 4.27, "PBE0-D3(BJ)": 4.39, "r²SCAN": 4.83}, "r²SCAN+rVV10": {"it_is": "a converged saddle", "zero-point_energy_above_the_free_gas's_eV": 0.03, "gas's_wavenumbers_per_cm": [210, 220], "nearest_contacts_Å": "Kr···O 2.56, Kr···Al 2.63, Kr···O 2.63, Kr···O 2.64, Kr···Al 2.67, Kr···O 2.67", "gas's_Bader_charge": -0.08, "from_its_centre_to_the_untouched_film's_nearest_atom_Å": 1.62, "film's_largest_move_Å": "O 1.21", "film's_strain_energy_eV": 1.56, "film's_bonds_changed": {"made": {"La–O": 2}}, "film's_atoms_within_4_Å_of_that_centre": "O 1.51 2.05 -0.31; Al 1.33 -2.26 -0.18; O -2.63 0.06 -0.06; O -0.48 -2.57 -0.36; Al -2.03 -1.58 -0.70; O 2.20 -0.97 -1.16; O -0.83 1.71 1.87; Al 0.01 2.63 0.61; Al -2.32 0.71 1.64; Al 2.61 0.78 -1.15; O 1.84 -2.09 1.48; O -1.04 3.02 -0.76; O -1.90 -0.69 2.68; O -1.98 -1.35 -2.43; La 0.33 -0.05 3.72; O -0.42 1.49 -3.46; La -2.58 1.35 -2.43"}}, "barrier_to_diffusion_eV": {"r²SCAN+rVV10": 3.58, "rev-vdW-DF2": 3.33, "PBE0-D3(BJ)": 3.61, "r²SCAN": 3.6}, "the_step_across_that_top_in_r²SCAN+rVV10": {"gas's_move_Å": 4.6, "film's_largest_move_Å": 1.0, "smallest_ring_found_that_the_gas_passes_through": "Al₅O₅", "top_above_the_minima_on_its_two_sides,_at_the_relaxations'_settings_eV": [1.36, 2.68]}}, "cell 4": {"search": "The potential tried 71 windows and relaxed 93 hops among 58 sites, in 36,616 force calls. The path repeats after 11.4 Å. DFT was run at 2 of its 13 tops, and at 0 of rival paths.", "highest_top": {"energy_above_the_free_gas_eV": {"r²SCAN+rVV10": 3.17, "rev-vdW-DF2": 3.19, "PBE0-D3(BJ)": 3.17, "r²SCAN": 3.55}, "r²SCAN+rVV10": {"it_is": "a converged saddle", "zero-point_energy_above_the_free_gas's_eV": 0.02, "gas's_wavenumbers_per_cm": [140, 240], "nearest_contacts_Å": "Kr···O 2.66, Kr···O 2.79, Kr···La 2.83, Kr···La 2.85, Kr···O 2.88, Kr···O 2.88", "gas's_Bader_charge": 0.01, "from_its_centre_to_the_untouched_film's_nearest_atom_Å": 1.93, "film's_largest_move_Å": "O 0.91", "film's_strain_energy_eV": 1.46, "part_of_that_which_stays_once_the_film_is_relaxed_without_the_gas_eV": 0.21, "film's_bonds_changed": {"broken": {"Al–O": 1, "La–O": 2}, "made": {"Al–O": 1, "La–O": 2}}, "film's_atoms_within_4_Å_of_that_centre": "O 1.10 -1.74 1.68; O -2.49 0.90 -0.87; La -0.82 2.71 -0.18; La 1.50 -2.38 -0.45; O -1.17 -2.37 -1.14; O 1.21 -0.83 -2.48; Al -2.88 0.30 0.73; O 1.40 2.55 0.71; O -1.99 1.46 1.73; La 2.36 0.26 1.95; O -2.57 -1.35 1.18; O 3.29 -0.81 -0.05; Al 0.96 0.83 -3.15; O 1.95 1.84 -2.13; La -1.88 -0.84 -2.83; Al -2.65 -2.48 -0.16; O -0.73 1.24 -3.46; Al 0.57 -2.15 3.26"}}, "barrier_to_diffusion_eV": {"r²SCAN+rVV10": 1.92, "rev-vdW-DF2": 1.83, "PBE0-D3(BJ)": 2.0, "r²SCAN": 1.94}, "the_step_across_that_top_in_r²SCAN+rVV10": {"gas's_move_Å": 0.8, "film's_largest_move_Å": 2.9, "top_above_the_minima_on_its_two_sides,_at_the_relaxations'_settings_eV": [0.88, 0.71]}}, "cell 5": {"search": "The potential tried 70 windows and relaxed 142 hops among 72 sites, in 68,642 force calls. The path repeats after 15.7 Å. DFT was run at 4 of its 14 tops, and at 2 of rival paths.", "highest_top": {"energy_above_the_free_gas_eV": {"r²SCAN+rVV10": 4.78, "rev-vdW-DF2": 4.72, "PBE0-D3(BJ)": 4.83, "r²SCAN": 5.17}, "r²SCAN+rVV10": {"it_is": "a converged saddle", "zero-point_energy_above_the_free_gas's_eV": 0.02, "gas's_wavenumbers_per_cm": [130, 170], "nearest_contacts_Å": "Kr···O 2.73, Kr···O 2.83, Kr···O 2.92, Kr···La 2.99, Kr···La 2.99, Kr···O 3.01", "gas's_Bader_charge": 0.0, "from_its_centre_to_the_untouched_film's_nearest_atom_Å": 1.32, "film's_largest_move_Å": "O 1.72", "film's_strain_energy_eV": 3.9, "film's_bonds_changed": {"broken": {"La–O": 5}, "made": {"La–O": 6}}, "film's_atoms_within_4_Å_of_that_centre": "O 0.46 -2.43 -1.17; O -0.60 2.69 0.62; O 0.27 -0.07 2.91; La 1.55 0.86 -2.40; La -2.00 -0.41 2.19; O 2.99 0.11 -0.28; Al -2.08 2.20 -0.19; Al 1.45 -1.36 2.52; O 0.11 -2.58 1.92; O -2.54 1.25 -1.68; O -0.81 -0.24 -3.23; Al 0.26 -3.38 0.26; O -3.23 -1.16 -0.09; O -2.98 1.46 1.15; O 1.87 2.86 -1.05; La -1.69 -2.36 -2.17; O 2.51 -2.29 1.32; La 2.85 2.24 1.16; Al 3.58 -0.96 0.98; Al -1.67 1.28 -3.29; O 3.03 -0.20 2.52"}}, "barrier_to_diffusion_eV": {"r²SCAN+rVV10": 3.93, "rev-vdW-DF2": 3.75, "PBE0-D3(BJ)": 4.01, "r²SCAN": 3.95}, "the_step_across_that_top_in_r²SCAN+rVV10": {"gas's_move_Å": 1.8, "film's_largest_move_Å": 2.5, "smallest_ring_found_that_the_gas_passes_through": "AlLa₄O₅", "top_above_the_minima_on_its_two_sides,_at_the_relaxations'_settings_eV": [0.7, 1.65]}}}, "notes_on_the_results": {"doubts": ["The search in cell 1 stopped at its limit, so a lower path is more likely to have been missed there.", "At cell 1's lowest site, the film's relaxation with the gas taken out failed, so that energy may include a settling of the film's own.", "The relaxations from the two sides of cell 2's highest top ended in about the same place, so DFT hasn't shown what it joins.", "At cell 2's highest top, no saddle was accepted, and the energy was still rising along the proposed direction, so that value could be too low or too high.", "The search in cell 2 stopped at its limit, so a lower path is more likely to have been missed there.", "The search in cell 3 stopped at its limit, so a lower path is more likely to have been missed there.", "At cell 3's lowest site, the film's relaxation with the gas taken out failed, so that energy may include a settling of the film's own.", "The search in cell 5 stopped at its limit, so a lower path is more likely to have been missed there.", "At cell 5's lowest site, the film has settled 0.10 eV below its first form, even with the gas taken out, so that energy counts from the settled film."]}, "run_times": ["r²SCAN+rVV10 relaxation and vibrations of the free gas, in VASP (1 atoms): 47 s on 16 vCPUs (AMD EPYC).", "single points in r²SCAN+rVV10, then rev-vdW-DF2, then r²SCAN, then PBE0-D3(BJ), in VASP, 17 runs (1 to 106 atoms): 177 to 9,511 s each on 16 vCPUs (AMD EPYC, Intel Xeon).", "r²SCAN+rVV10 relaxation of the film alone, in VASP, 12 runs (105 atoms): 484 to 10,547 s each on 16 vCPUs (AMD EPYC, Intel Xeon).", "the search for sites and paths with the learned potential PET-MAD-S 1.6, 5 runs (106 atoms): 5,609 to 12,010 s each on 16 vCPUs (AMD EPYC).", "r²SCAN+rVV10 relaxation of the gas at a site, in VASP, 10 runs (106 atoms): 528 to 1,165 s each on 16 vCPUs (AMD EPYC, Intel Xeon).", "r²SCAN+rVV10 search for the saddle at a top, in VASP, 36 runs (106 atoms): 903 to 7,186 s each on 16 vCPUs (AMD EPYC, Intel Xeon).", "r²SCAN+rVV10 relaxations from both sides of the highest top, in VASP, 5 runs (106 atoms): 2,125 to 5,205 s each on 16 vCPUs (AMD EPYC, Intel Xeon).", "a relaxation of the film alone, in VASP, with no result, 2 runs: 2,000 to 2,541 s each on 16 vCPUs (AMD EPYC, Intel Xeon).", "single points in r²SCAN+rVV10, in VASP, 10 runs (105 atoms): 574 to 4,147 s each on 16 vCPUs (AMD EPYC, Intel Xeon).", "r²SCAN+rVV10 vibrations of the gas in the held film, in VASP, 10 runs (106 atoms): 999 to 2,474 s each on 16 vCPUs (AMD EPYC, Intel Xeon).", "a search for the saddle at a top, in VASP, with no result as it passed its time limit: 28,804 s on 16 vCPUs (AMD EPYC).", "r²SCAN+rVV10 search for the saddle at a top, in VASP (106 atoms): 13,871 s on 32 vCPUs (Intel Xeon)."]}